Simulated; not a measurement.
{"formula": "Li2Sr2Ge3", "space_group": "Cmcm", "property": "relaxed structure and formation energy", "method": {"name": "r²SCAN", "program": "dft", "known_error": "On alloys and other crystals with few anions or none in our tests, it missed measured formation enthalpies by 0.05 eV per atom and volumes by 1.5% on average. Its competing phases and elements may have used any of our builds. Put on one zero, their energies agreed within 0.13 meV per atom in nine of ten, but about one magnetic run in fifty ended in another state."}, "notes": ["A learned potential took the relaxation's first steps, and DFT finished it. No distortion of lower symmetry was looked for, except any that an order of spins or orbitals brings, so the crystal may be unstable against one.", "The hull is built from a list of measured and predicted phases of these elements, in the same method. Most of those were relaxed by a learned potential and then loosely by DFT, which in a few left the potential's cell as it was.", "The states at the Fermi level are averaged over about 0.1 eV.", "A label such as Sr1 counts that element's sites, in the structure's order.", "The formation energy is relative to bcc Li, fcc Sr (ferromagnetic in r²SCAN, unlike the real metal; the moments lower that metal by about 8 meV per Sr atom) and diamond Ge.", "Our list of phases has no other structure of this formula, so none was compared."], "structure": {"cell": {"a": 4.627, "b": 19.8, "c": 7.148}, "sites": [["Li", "8f", 0, 0.1891, 0.0579], ["Sr", "4c", 0, 0.3399, 0.25], ["Sr", "4c", 0, 0.5578, 0.25], ["Ge", "4c", 0, 0.7218, 0.25], ["Ge", "8f", 0, 0.056, 0.5769]], "relaxed_in": "r²SCAN", "before_relaxation": {"source": "a calculated one, made by putting other elements into a structure from the Materials Project or the Crystallography Open Database and relaxing it with the learned potential PET-OMat", "space_group": "Cmcm", "cell": {"a": 4.653, "b": 19.772, "c": 7.149}, "sites": [["Li", "8f", 0, 0.1889, 0.0602], ["Sr", "4c", 0, 0.3394, 0.25], ["Sr", "4c", 0, 0.556, 0.25], ["Ge", "4c", 0, 0.7214, 0.25], ["Ge", "8f", 0, 0.0572, 0.5751]]}}, "values": {"formation_energy_eV_per_atom": -0.575, "energy_above_hull_meV_per_atom": 17, "cohesive_energy_eV_per_atom": 3.2, "band_gap_eV": 0.0, "states_at_fermi_level_per_eV_per_atom": 0.39, "unenhanced_sommerfeld_coefficient_mJ_per_K2_per_mol_of_atoms": 0.92, "density_g_per_cm3": 4.13, "volume_Å3_per_atom": 23.39, "magnetic_order": "none", "dimensions_of_bonding": 3, "is_polar": false, "nearest_neighbours_Å": {"Ge–Ge": 2.47, "Li–Li": 2.75, "Li–Ge": 2.77, "Li–Sr": 3.24, "Sr–Ge": 3.25}, "neighbours": {"Li": "1 Li at 2.75 Å, 4 Ge (2 at 2.77, 1 at 2.80 and 1 at 2.82 Å) and 5 Sr (2 at 3.24, 1 at 3.29 and 2 at 3.74 Å) [2 more Li at 3.44 Å]", "Sr1": "6 Li (4 at 3.24 and 2 at 3.29 Å) and 6 Ge (2 at 3.29 and 4 at 3.34 Å) [2 more Ge at 3.78 Å]", "Sr2": "9 Ge (1 at 3.25, 4 at 3.29 and 4 at 3.46 Å) and 4 Li at 3.74 Å", "Ge1": "6 Li (4 at 2.77 and 2 at 2.82 Å) and 3 Sr (1 at 3.25 and 2 at 3.29 Å) [2 more Sr at 3.78 Å]", "Ge2": "2 Ge at 2.47 and 2.48 Å (116° apart), 1 Li at 2.80 Å and 6 Sr (2 at 3.29, 2 at 3.34 and 2 at 3.46 Å)"}, "lowest_mixture_of_other_formulas": [{"formula": "LiSr2Ge3", "space_group": "Fmmm", "share_of_atoms": 0.536, "formation_energy_eV_per_atom": -0.647, "structure_is_from": "the Materials Project"}, {"formula": "LiSr3Ge3", "space_group": "C2/m", "share_of_atoms": 0.25, "formation_energy_eV_per_atom": -0.659, "structure_is_from": "Alexandria"}, {"formula": "Li3Ge", "space_group": "R-3m", "share_of_atoms": 0.214, "formation_energy_eV_per_atom": -0.378, "structure_is_from": "our own calculations"}], "energy_above_that_mixture_meV_per_atom": 17}, "notes_on_the_results": {"notes": ["No lower state came from starting with parallel or opposed spins."]}, "run_times": {"relaxation_and_ground_state": ["The learned potential PET-MAD, first guess at the structure, which DFT may not use (14 atoms): 13 s on 4 vCPUs (Intel Xeon).", "r²SCAN single point, 4 runs (14 atoms): from 7 s (135 k-points, light settings) to 13 s (36 k-points, spin-polarised) on 4 vCPUs (AMD EPYC), summing to 38 s.", "r²SCAN single point, 7 runs: from 11 s to 47 s (both of those: 14 atoms, 135 k-points, spin-polarised, light settings) on 16 vCPUs (Intel Xeon), summing to 2.8 min.", "r²SCAN relaxation (14 atoms, 120 k-points, 5 steps): 12 s on 16 vCPUs (Intel Xeon).", "r²SCAN single point with band energies (14 atoms, 162 k-points, bands at 152 k-points): 17 s on 16 vCPUs (Intel Xeon).", "Together these used 56 vCPU-minutes."]}}